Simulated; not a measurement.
{"formula": "TiO2", "space_group": "Pbcn", "property": "point defect", "of": {"defect": "Sm on Ti's site"}, "method": {"name": "HSE06 supercell at one k-point, with the atoms held where r²SCAN left them after a search in PBEsol, and corrected for its size, with the 4f electrons of Sm held in the core, as many as Sm³⁺ has", "program": "VASP 6.6.1, with our DFT code for the band gap and the permittivities, and pydefect 0.10.1 for the correction", "known_error": "This sort of defect wasn't checked systematically, but donors' levels deeper than 0.1 eV were 0.3 eV from measured ones on average, and anion vacancies' 0.5 eV; any level at which the 4f shell of Sm gains or loses an electron is missing, and so is any charge that needs one; it binds localised holes less deeply than our study in r²SCAN, by up to 2 eV in the widest gaps."}, "notes": ["Charges from +1 to −1 were calculated, in a supercell of 96 atoms whose images lie 10.6 Å apart. There, at one mean-value k-point, away from Γ, VASP relaxed ten defect structures with PBEsol, and then, with r²SCAN, the best at each charge that the defect held. A relaxation stops, often at its first step in the second functional, once it is predicted to gain under 4 meV more in the first or 8 meV in the second, and that gain is counted. One that runs out of steps may have up to 50 meV left. The size correction (after Kumagai and Oba) uses a static permittivity of 31 to 88 by axis.", "The 4f electrons of Sm are held in the core, so any band edge, level or trapping that they would bring is left out.", "This Sm has no valence electron left to give once the defect's charge is −1, so at +1 the further holes are on the host's atoms. Only the nearest neighbours are listed, so longer bonds may be left out.", "In such a compound of Ti, HSE06's gap may be too wide as well as too narrow, and the levels' depths err with it.", "The remaining notes are on the crystal's structure and ground state.", "A real form can lie above another if it is made at high pressure or temperature. DFT can also misrank two forms, as r²SCAN puts rutile above anatase, and hcp Co above bcc.", "In a wide-gap oxide of Ti, V, Nb, Ta, Mo or W, the gap in r²SCAN is typically 0 to 15% below the measured edge of absorption, by our tests."], "caution": "Some of these results are doubtful; see the notes after them.", "values": {"host_band_gap_eV": 4.19, "stable_charges": null, "transition_levels": [{"charges": "+1/0", "above_valence_band_eV": null, "below_conduction_band_eV": null}, {"charges": "0/-1", "above_valence_band_eV": null, "below_conduction_band_eV": null}]}, "structure": {"cell": {"a": 4.545, "b": 5.513, "c": 4.894}, "sites": [["Ti", "4c", 0, 0.1757, 0.25], ["O", "8d", 0.2289, 0.1182, 0.5808]], "relaxed_in": "r²SCAN", "starting_structure": "a measured one from the Crystallography Open Database"}, "ground_state": {"method": "r²SCAN", "program": "our DFT code", "energy_above_hull_meV_per_atom": 8, "magnetic_order": "none"}, "notes_on_the_results": {"notes": ["VASP then ran HSE06 on three of the defect's structures and on the perfect cell, with the atoms held. Those are the states that were stable in r²SCAN or might become so, and the hybrid hasn't tested any other charge. The valence-band top is the perfect cell's highest level, moved by r²SCAN's step from its k-point to the true top, and the gap of 4.2 eV is HSE06's by our DFT code.", "The study in r²SCAN has these doubts. A hole traps itself beside it by 0.44 eV, and in the perfect crystal by 0.31 eV, so the defect hardly binds it, and the energy and levels at a charge of 0 aren't counted. The hybrid ran only on its structures, so a level beside a charge of 0 isn't settled here either.", "As the Fermi level rises through the gap, the defect's charge seems to go from +1 to 0, then −1. (+1/0) isn't settled, and came out 0.24 eV above the valence-band top and 3.95 eV below the conduction-band bottom. (0/−1) isn't settled, and came out 0.55 eV above the valence-band top and 3.64 eV below the conduction-band bottom.", "Counting from the valence-band top, the study from r²SCAN's energies, in the same gap, has (+1/0) unsettled at 0.10 eV; (0/−1) at 0.44 eV. That study's energy at a charge of 0 isn't plain r²SCAN's, whose self-interaction tends to spread a carrier. The trapped hole's energy is taken from its orbital, as calculated in the same structure without that carrier. Not all of that study's levels are settled.", "At a charge of −1, it has 6 O at 2.13 to 2.37 Å, where Ti had 6 O at 1.87 to 2.10 Å. At a charge of 0, with one unpaired electron and 64% of the atoms' spin on one O, it has 6 O at 2.13 to 2.36 Å, where Ti had 6 O at 1.87 to 2.10 Å. At a charge of +1, it has 7 O at 2.15 to 2.56 Å, where Ti had 6 O at 1.87 to 2.10 Å, and lies 0.5 Å off the site, and one O atom has moved 1.1 Å off its site, and two O have formed a bond of 1.48 Å.", "At a charge of +1, HSE06 leaves a force of 0.9 eV/Å, net of any in the perfect cell, on an atom, so that state might gain up to some tenths of an eV by relaxing. With self-interaction taken out, the study in r²SCAN traps a hole 0.44 eV from the valence-band top, at a charge of 0. Methods can differ by half an eV or more on such a carrier, even on one structure.", "The remaining notes are on the crystal's structure and ground state.", "The crystal lies 8 meV per atom above another structure of this formula, a measured one (COD 7206075) in space group I4_1/amd."]}, "run_times": {"this_property": ["Our DFT code, r²SCAN single point (12 atoms, 72 k-points): 7 s on 4 vCPUs (AMD EPYC).", "Our DFT code, HSE06 single point with band energies (12 atoms, 54 k-points, bands at 4 k-points): 35 s on 16 vCPUs (AMD EPYC).", "Our DFT code, r²SCAN single point with band energies (12 atoms, 192 k-points, bands at 4 k-points): 8 s on 4 vCPUs (AMD EPYC).", "Our DFT code, r²SCAN DFPT Γ-point phonons, permittivity and Born charges with their ground state (12 atoms, 72 k-points, further k-points of its own for the field's response): 19 s on 16 vCPUs (AMD EPYC).", "pydefect, finite-size charge corrections, 15 runs: 2 to 3 s each on 4 vCPUs (AMD EPYC), summing to 36 s.", "Its runs, timed or not, include those on the perfect crystal, and the semilocal search for the defect's structures."]}}